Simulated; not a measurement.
{"formula": "Sc3Co4Ga2", "space_group": "C2/m", "property": "orbital make-up of the electronic states", "method": {"name": "r²SCAN, with Löwdin's projections of the states", "program": "our DFT code", "known_error": "In our tests on 61 crystals, our DFT code and VASP agreed within 0.05 eV on a centre and 1 point on a share nine times in ten, but another choice of orbitals often changes a share by 10 to 60% of itself, and typically moves a centre by 0.1 eV, or by 0.3 for an early metal's d and 0.7 for a metal's p."}, "notes": ["Our DFT code projects the states on free atoms' orbitals, made orthogonal by Löwdin's method, and our own script averages over energy, so counts and shares are approximate.", "A shell's centre is the mean energy of the middle 80% of its filled states, over all its element's atoms, and its marks are the means around their 10% and 90% points. Its count includes its share of the bonds, so a formally empty shell has one too.", "Energies are from the Fermi level, and states are counted down to −12 eV, or −17 for Sc 3d, Ga 4s and Ga 4p. A shell may have gaps between its marks, so its centre is a mean and needn't be a level. Weight in a distant band can pull a mark far out, and the centre too.", "Densities of states are of both spins, and are converged to about 5%, except beside narrow peaks and in dips. Those at the Fermi level are averaged over about 0.1 eV, so beside a steep edge they take in its tail.", "The rest of the states lies in shells that aren't named, such as most elements' outer s, or in no orbital, as between the atoms. Most metals' empty p shells aren't projected on, so their neighbours' counts and shares take in part of that weight.", "The d shell of Sc is wide enough to take in part of the neighbours' states, so its weight in the filled states and at the Fermi level can be too high.", "The remaining notes are on the crystal's structure and ground state.", "r²SCAN puts the magnetic metals Cr, Fe and Co too low in energy beside many of their compounds, so one that has been made can seem unstable, most of all where that element is among its competing phases.", "r²SCAN can give a metal moments that are too large, or that the real one lacks, and can choose the wrong order."], "values": {"filled_shells": {"Sc 3d": {"electrons_per_atom": 1.8, "centre_eV": -2.04, "lower_mark_eV": -4.9, "upper_mark_eV": -0.4}, "Co 3d": {"electrons_per_atom": 7.8, "centre_eV": -2.46, "lower_mark_eV": -4.0, "upper_mark_eV": -1.0}, "Ga 4s": {"electrons_per_atom": 1.3, "centre_eV": -7.32, "lower_mark_eV": -8.7, "upper_mark_eV": -3.3}, "Ga 4p": {"electrons_per_atom": 2.9, "centre_eV": -3.04, "lower_mark_eV": -5.2, "upper_mark_eV": -0.7}}, "states_at_the_fermi_level_per_eV_per_atom": 0.63, "mean_states_per_eV_per_atom_in_ranges_from_the_fermi_level": {"−1.5 to 0 eV": 0.82, "−0.3 to 0 eV": 0.54, "0 to 0.3 eV": 0.82, "0 to 1.5 eV": 1.02}, "shares_at_the_fermi_level_percent": {"Co 3d": 45, "Sc 3d": 34, "Ga 4p": 12, "Ga 4s": 1, "the rest": 8}, "states_at_the_fermi_level_per_eV_per_atom_of_its_element": {"Sc 3d": 0.65, "Co 3d": 0.64, "Ga 4s": 0.018, "Ga 4p": 0.34}}, "structure": {"cell": {"a": 9.18, "b": 4.107, "c": 7.814, "beta": 101.47}, "sites": [["Sc", "2a", 0, 0, 0], ["Sc", "4i", 0.3785, 0, 0.6163], ["Co", "4i", 0.0846, 0, 0.6274], ["Co", "4i", 0.2521, 0, 0.9216], ["Ga", "4i", 0.3042, 0, 0.2394]], "relaxed_in": "r²SCAN", "starting_structure": "a calculated one from the Alexandria database"}, "ground_state": {"method": "r²SCAN", "program": "our DFT code", "energy_above_hull_meV_per_atom": 142, "magnetic_order": "ferromagnetic"}, "notes_on_the_results": {"notes": ["Within 1.5 eV of the Fermi level the density of states, per eV and atom and averaged over about 0.1 eV, is highest (1.32) at −1.35 eV. Within 1.5 eV of the Fermi level it is lowest (0.43) at −0.30 eV."]}, "run_times": {"this_property": ["Our DFT code, r²SCAN single point with density of states (9 atoms, 500 k-points, 2,916-point k-mesh for the density of states, spin-polarised): 2.5 min on 16 vCPUs (Intel Xeon)."]}}